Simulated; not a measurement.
{"formula": "Ba4PNI2", "space_group": "P2/m", "property": "refractive index and optical absorption", "method": {"name": "r²SCAN+rVV10 by independent particles, moved to HSE06's gap, without excitons, local fields, phonons or spin–orbit coupling", "program": "dft", "known_error": "In our tests on 54 crystals with direct gaps over 1.2 eV, it missed the refractive index measured below the gap by 3% on average, while Abbe numbers were about a quarter too high, and absorption near the edge was often only half the measured."}, "notes": ["If p, d or f levels of I form a band edge, spin–orbit coupling mixes them, which can brighten a weak or forbidden transition, though not one that parity forbids, and can shrink the spread between polarisations.", "The onsets share the error of HSE06's gap. In our tests on 150 semiconductors to which it gave 1 to 4 eV, HSE06 missed the measured gap by 0.3 eV on average, and was up to about 1 eV too narrow in ionic ones.", "The remaining notes are on the crystal's structure and ground state.", "The gap in r²SCAN+rVV10 is typically 20 to 30% too narrow, by our tests."], "caution": "Some of these results are doubtful; see the notes after them.", "structure": {"cell": {"a": 7.698, "b": 4.468, "c": 8.699, "beta": 107.55}, "sites": [["Ba", "2m", 0.2892, 0, 0.8153], ["Ba", "2n", 0.2609, 0.5, 0.1874], ["P", "1a", 0, 0, 0], ["N", "1e", 0.5, 0.5, 0], ["I", "1f", 0, 0.5, 0.5], ["I", "1g", 0.5, 0, 0.5]], "relaxed_in": "r²SCAN+rVV10", "starting_structure": "a calculated one from the Alexandria database"}, "values": {"refractive_index_at_long_wavelengths": 2.32, "electronic_permittivity": 5.38, "refractive_index_at_589_nm": 2.62, "refractive_index_at_589_nm_by_polarisation": {"along c": 2.58, "along b": 2.64, "perpendicular to the bc plane": 2.64}, "birefringence_at_long_wavelengths": 0.029, "birefringence_at_589_nm": 0.062, "abbe_number": null, "onset_of_direct_absorption_at_1_per_μm_eV": 1.98, "onset_above_band_gap_eV": 0.21, "onset_of_direct_absorption_at_10_per_μm_eV": 2.75, "direct_absorption_at_589_nm_per_μm": 2.0, "efficiency_of_an_ideal_solar_cell_0.5_μm_thick_by_direct_absorption_percent": 20.9}, "ground_state": {"method": "r²SCAN+rVV10", "program": "dft", "energy_above_hull_meV_per_atom": 46, "magnetic_order": "none"}, "notes_on_the_results": {"notes": ["Every transition is moved up by 0.59 eV, which makes the least direct gap 1.77 eV, as in HSE06. That is also its band gap.", "The transition across r²SCAN+rVV10's least direct gap, at Γ, is weak: its Kane energy 2|p|²/m is 0.06 eV, as a mean over polarisations. The first transition at that point whose mean Kane energy is 1 eV or more lies 1.54 eV higher.", "Some polarisation reaches 1 per μm at 1.94 eV, and at 2.19 eV all of them do, a spread of 0.25 eV. The first polarisation lies along b and the last at 9° from c, 90° apart.", "Up to 9 eV, the mean ε₂, smoothed by 0.1 eV, has peaks of 5.4 at 4.4 eV and 6.1 at 7.7 eV.", "Light of 589 nm lies above the direct gap, so the index there is the real part of a complex one, which we haven't tested and which can change fast with the wavelength. The mean index rises by 0.1833 from 656 to 486 nm, for an Abbe number of 8.8, which doesn't count, since the crystal absorbs at or near those wavelengths.", "Sunlight (AM1.5G) offers 20.4 mA/cm² above the band gap of 1.77 eV, of which a film 500 nm thick on a mirror, with no reflection at its front, absorbs 15.5. With only the radiative loss of a perfect absorber with that gap, a film's efficiency would be 20.9%."]}, "run_times": {"this_property": ["HSE06 single point with band energies (8 atoms, 48 k-points, bands at 4 k-points): 25 s on 16 vCPUs (Intel Xeon).", "r²SCAN+rVV10 single point with independent-particle optics (8 atoms, 60 k-points, 30-point k-mesh for the optics, 111 bands, k·p interpolation between the k-points): 66 s on 4 vCPUs (Intel Xeon).", "r²SCAN+rVV10 single point with independent-particle optics (8 atoms, 60 k-points, 1 k-point for the optics, 35 empty bands): 39 s on 4 vCPUs (Intel Xeon).", "Together these used 14 vCPU-minutes."]}}